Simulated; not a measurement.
{"formula": "AgIr(SO4)2", "space_group": "C2/m", "property": "point defect", "of": {"defect": "Ag vacancy"}, "method": {"name": "r²SCAN supercell at one k-point, searched from several starting structures in PBEsol, corrected for its size, and set against HSE06's band edges", "program": "VASP 6.6.1, with our DFT code for the band edges and the permittivity, and pydefect 0.10.1 for the correction", "known_error": "This sort of defect wasn't checked systematically, but donors' levels deeper than 0.1 eV were 0.4 eV from measured ones on average, and anion vacancies' 0.6 eV, and localised holes were up to 0.8 eV too deep; formation energies were 0.5 eV off for Schottky and Frenkel pairs, nearly all in halides, and a like calculation of neutral oxygen vacancies was 0.8 eV off."}, "notes": ["Charges from +1 to −1 were calculated, in a supercell of 96 atoms whose images lie 10.5 Å apart. There, at one mean-value k-point, away from Γ, VASP relaxed six defect structures with PBEsol, and then, with r²SCAN, the best at each charge that the defect held. A relaxation stops, often at its first step in the second functional, once it is predicted to gain under 4 meV more in the first or 8 meV in the second, and that gain is counted. One that runs out of steps may have up to 50 meV left. The size correction (after Kumagai and Oba) uses a static permittivity of 5.0 to 9.9 by axis.", "In such a compound of Ir, HSE06's gap may be too wide as well as too narrow, and the levels' depths err with it. The edges' error also passes into the formation energies of charged states, and of those with a shallow or localised carrier.", "The remaining notes are on the crystal's structure and ground state.", "r²SCAN puts Cu's and Ag's filled d levels too high, so such a compound's gap is typically 0.8 to 1.5 eV too narrow, and can close."], "caution": "Some of these results are doubtful; see the notes after them.", "values": {"host_band_gap_eV": 3.62, "stable_charges": [0, -1], "further_charges_may_be_stable": true, "transition_levels": [{"charges": "0/-1", "above_valence_band_eV": 0.9, "below_conduction_band_eV": 2.72, "kind": "hole localised at the defect"}], "formation_energy_with_fermi_level_at_valence_band_top_eV": {"0": 0.19, "-1": 1.09}, "formation_energy_with_fermi_level_in_mid_gap_eV": -0.72, "growth_for_these_energies": {"favours_the_defect": "most", "chemical_potentials_from_elements_at_0_K_eV": {"Ag": -0.75}, "in_equilibrium_with": ["O₂ gas at 1000 K and 1 bar", "solid Ag₂S₂O₇ from the Materials Project", "solid Ir₂(SO₄)₃ (structure by analogy)"]}, "opposite_growth": {"chemical_potentials_from_elements_at_0_K_eV": {"Ag": -0.47}, "in_equilibrium_with": ["solid IrO₂ from the Materials Project", "solid Ir₂S₃ from the Materials Project", "solid Ag₂S₂O₇ from the Materials Project"], "adds_to_formation_energy_eV": 0.28}, "unpaired_electrons": {"0": 1, "-1": 0}, "capture_of_a_carrier": {"charge_before": 0, "captures": "electron", "zero_phonon_line_eV": 2.72, "relaxation_energy_eV": 0.57, "mean_phonon_energy_meV": 107, "huang_rhys_factor": 5.4, "classical_barrier_to_nonradiative_capture_eV": 2.01, "emission_peak_if_radiative_eV": 2.15, "emission_width_at_300_K_eV": 0.59}}, "structure": {"cell": {"a": 7.971, "b": 5.164, "c": 7.334, "beta": 93.21}, "sites": [["Ag", "2a", 0, 0, 0], ["Ir", "2c", 0, 0, 0.5], ["S", "4i", 0.3666, 0, 0.7143], ["O", "4i", 0.2544, 0, 0.5464], ["O", "4i", 0.2884, 0, 0.8865], ["O", "8j", 0.0209, 0.2643, 0.2932]], "relaxed_in": "r²SCAN", "starting_structure": "a calculated one, made by putting other elements into a structure from the Materials Project or the Crystallography Open Database and relaxing it with the learned potential PET-OMat"}, "ground_state": {"method": "r²SCAN", "program": "our DFT code", "energy_above_hull_meV_per_atom": 0, "magnetic_order": "none"}, "notes_on_the_results": {"notes": ["Aligned by the mean electrostatic potential, HSE06's valence-band top lies 0.92 eV below r²SCAN's, and its conduction-band bottom 0.59 eV above r²SCAN's, whose gap is 2.11 eV with the supercell's settings. These values leave out spin–orbit coupling, which hardly changes the ground state's gap. Unless it is said below, a deep level stays put while those edges move, so its depth changes by that edge's shift.", "At the level (0/−1) the hole is localised on a single Ir (one with 6 O neighbours). Its energy is taken from the orbital that it empties, in the distorted cell with that orbital filled, since r²SCAN would spread it out, and moves with the valence-band top from r²SCAN to HSE06. It isn't known whether the defect can turn positive, since no starting structure put a second hole into the first one's distortion.", "At a charge of −1, its 6 nearest O (at first 2.49 to 2.54 Å away) move about 0.05 Å outwards. At a charge of 0 the defect has the localised hole. 64% of its orbital is on one Ir, with 12% in all on two O nearby. The Ir's 6 bonds to O, of 2.04 to 2.08 Å, shorten by between 0.00 and 0.06 Å.", "At a charge of 0 the defect can capture an electron from the conduction-band bottom, which frees 2.72 eV. The atoms then move, by 1.7 amu^½ Å in mass-weighted distance, and give 0.57 eV to phonons, so the emission peaks at 2.15 eV. Of that relaxation, 0.23 eV is the correction for the cell's size, mostly for the ions' polarisation beyond it. The motion and its forces are only those within the cell. By the forces that set off that motion, the phonons' mean energy is 107 meV, and so the Huang–Rhys factor is 5.4. That makes the band 0.58 eV wide at half its height in the cold, and 0.59 eV at 300 K. The two states' parabolas cross 2.0 eV up, which is the classical barrier to capture without light. Any error in HSE06's gap passes into these energies. Stiff modes rule the phonons' mean energy, so the Huang–Rhys factor is a lower bound. The electron is taken from its band's edge, though by this method it first traps itself in this crystal, by 0.82 eV, which would lower the zero-phonon line by as much. In our tests in GaN, this method's emission peaks were 0.15 to 0.9 eV too low.", "By this method a hole also traps itself in the perfect crystal, by 0.31 eV, so no more than the rest of its depth binds it to the defect.", "O₂ is taken as no richer than at 1000 K and 1 bar, and all else is at 0 K. With the Fermi level less than 2.53 eV below the conduction-band bottom its energy is below zero, so it would form until it had pushed the Fermi level back."]}, "run_times": {"this_property": ["Our DFT code, r²SCAN single point (12 atoms, 64 k-points): 7 s on 4 vCPUs (Intel Xeon 6975P-C).", "Our DFT code, HSE06 single point with band energies (12 atoms, 64 k-points, bands at 3 k-points): 55 s on 16 vCPUs (Intel Xeon).", "Our DFT code, r²SCAN single point with band energies (12 atoms, 147 k-points, bands at 4 k-points): 7 s on 4 vCPUs (AMD EPYC 9R45).", "Our DFT code, r²SCAN DFPT Γ-point phonons, permittivity and Born charges with their ground state (12 atoms, 96 k-points, further k-points of its own for the field's response): 40 s on 16 vCPUs (AMD EPYC).", "pydefect, finite-size charge corrections, 10 runs: 2 to 4 s each on 4 vCPUs, summing to 31 s.", "Its runs, timed or not, include those on the perfect crystal, and any on an element, but not those behind its hull of competing phases."]}}